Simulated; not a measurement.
{"formula": "Ag2FeF6", "space_group": "C2/m", "property": "orbital make-up of the electronic states", "method": {"name": "r²SCAN+U (U = 2.5 eV on Fe), with Löwdin's projections of the states", "program": "our DFT code", "known_error": "In our tests on eleven compounds of Cr to Ni, VASP's U, which acts on other orbitals than our DFT code's, gave the d states 1 to 9 points more of the valence edge, in one made the lowest empty state another band's, and moved the d states' centre up by up to 0.4 eV and the anion's p down by up to 0.6 in the five where those were compared, while another choice of orbitals often changes a share by 10 to 60% of itself."}, "notes": ["Our DFT code projects the states on free atoms' orbitals, made orthogonal by Löwdin's method, and our own script averages over energy, so counts and shares are approximate.", "A shell's centre is the mean energy of the middle 80% of its filled states, over all its element's atoms, and its marks are the means around their 10% and 90% points. Its count includes its share of the bonds, so a formally empty shell has one too.", "What a shell has below the lowest energy that is counted, as in the 2s bands of N, O and F, is left out, so its count can be short.", "Energies are from the Fermi level, and states are counted down to −12 eV. A shell may have gaps between its marks, so its centre is a mean and needn't be a level. Weight in a distant band can pull a mark far out, and the centre too.", "The U lowers the filled states of the shell that it acts on and raises the empty ones, so these figures depend on its size.", "Densities of states are of both spins, and are converged to about 5%, except beside narrow peaks and in dips. Those at the Fermi level are averaged over about 0.1 eV, so beside a steep edge they take in its tail.", "The rest of the states lies in shells that aren't named, such as most elements' outer s, or in no orbital, as between the atoms. Most metals' empty p shells aren't projected on, so their neighbours' counts and shares take in part of that weight.", "The remaining notes are on the crystal's structure and ground state.", "r²SCAN+U can choose the wrong magnetic order, or give one to a crystal that really has none."], "caution": "The crystal's structure or ground state is in some doubt; see the notes after the results.", "values": {"filled_shells": {"Ag 4d": {"electrons_per_atom": 9.6, "centre_eV": -1.95, "lower_mark_eV": -4.4, "upper_mark_eV": -0.8}, "Fe 3d": {"electrons_per_atom": 5.5, "centre_eV": -6.45, "lower_mark_eV": -7.7, "upper_mark_eV": -2.6}, "F 2p": {"electrons_per_atom": 5.7, "centre_eV": -3.84, "lower_mark_eV": -5.8, "upper_mark_eV": -1.8}}, "states_at_the_fermi_level_per_eV_per_atom": 0.44, "mean_states_per_eV_per_atom_in_ranges_from_the_fermi_level": {"−1.5 to 0 eV": 0.73, "−0.3 to 0 eV": 0.33, "0 to 0.3 eV": 0.36, "0 to 1.5 eV": 0.074}, "shares_at_the_fermi_level_percent": {"Ag 4d": 64, "F 2p": 32, "Fe 3d": 2, "the rest": 2}, "states_at_the_fermi_level_per_eV_per_atom_of_its_element": {"Ag 4d": 1.27, "Fe 3d": 0.086, "F 2p": 0.21}}, "structure": {"cell": {"a": 5.479, "b": 9.457, "c": 4.752, "beta": 94.23}, "sites": [["Ag", "4g", 0, 0.3438, 0], ["Fe", "2c", 0, 0, 0.5], ["F", "4i", 0.2789, 0, 0.2832], ["F", "8j", 0.1554, 0.1467, 0.7389]], "relaxed_in": "r²SCAN+U (U = 2.5 eV on Fe)", "starting_structure": "a calculated one, made by putting other elements into a structure from the Materials Project or the Crystallography Open Database and relaxing it with the learned potential PET-OMat"}, "ground_state": {"method": "r²SCAN+U", "program": "our DFT code", "energy_above_hull_meV_per_atom": 39, "magnetic_order": "ferrimagnetic"}, "notes_on_the_results": {"notes": ["Within 1.5 eV of the Fermi level the density of states, per eV and atom and averaged over about 0.1 eV, is highest (1.59) at the lower end of that range. Within 1.5 eV of the Fermi level it is lowest (0.000) at +1.30 eV.", "The remaining notes are on the crystal's structure and ground state.", "Another structure of this formula, one from OQMD in space group P4_2/mnm, lies 15 meV per atom below the crystal.", "The electrons with a U may settle in several states, and this is the lowest that a search found in this cell.", "The crystal comes out as a metal with its U, which suits insulators: a U favours moments, and an order of charges or orbitals that would open a gap can be missed."]}, "run_times": {"this_property": ["Our DFT code, r²SCAN+U single point with density of states (9 atoms, 8×8×8 k-mesh, 14×14×14 k-mesh for the density of states, spin-polarised): 82 s on 16 vCPUs (AMD EPYC)."]}}